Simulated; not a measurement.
{"formula": "C11H12F2N4O3", "space_group": "P2_1", "property": "band gap", "method": {"name": "HSE06, without phonons or spin–orbit coupling, but for the values that name the coupling", "program": "dft", "known_error": "In our tests on crystals of molecules or rare-gas atoms, HSE06's gap was 2 to 4.6 eV narrower than our G₀W₀'s and 3.8 narrower than one measured band gap, though 0.3 above one edge of absorption."}, "notes": ["Coordinates of k are in the reciprocal axes of the conventional cell."], "values": {"band_gap_eV": 4.32, "gap_type": "indirect", "valence_top_at": "zone-boundary point k = (0, 0, 0.5)", "conduction_bottom_at": "zone-boundary point k = (0.5, 0, 0)", "least_direct_gap_eV": 4.37, "least_direct_gap_at": "zone-boundary point k = (0, 0, 0.5)", "band_gap_with_spin_orbit_eV": 4.32}, "structure": {"cell": {"a": 5.542, "b": 9.627, "c": 10.852, "beta": 98.56}, "sites": [["C", "2a", 0.0156, 0, 0.2112], ["C", "2a", 0.0569, 0.497, 0.1826], ["C", "2a", 0.0391, 0.9523, 0.4318], ["C", "2a", 0.1119, 0.4212, 0.6927], ["C", "2a", 0.1006, 0.9244, 0.0052], ["C", "2a", 0.1401, 0.0958, 0.4086], ["C", "2a", 0.2642, 0.8402, 0.8281], ["C", "2a", 0.2709, 0.839, 0.9582], ["C", "2a", 0.3292, 0.8224, 0.169], ["C", "2a", 0.3691, 0.1286, 0.4973], ["C", "2a", 0.4109, 0.7764, 0.0637], ["H", "2a", -0.0005, 0.4349, 0.3872], ["H", "2a", -0.0015, 0.1744, 0.4155], ["H", "2a", 0.1151, 0.5617, 0.8513], ["H", "2a", 0.1869, 0.5594, 0.2438], ["H", "2a", 0.1903, 0.8774, 0.4482], ["H", "2a", 0.2981, 0.4601, 0.6953], ["H", "2a", 0.3275, 0.1149, 0.5925], ["H", "2a", 0.3282, 0.3313, 0.4815], ["H", "2a", 0.4276, 0.7769, 0.6783], ["H", "2a", 0.3863, 0.7969, 0.2656], ["H", "2a", 0.4459, 0.2117, 0.1802], ["H", "2a", 0.5125, 0.0552, 0.4832], ["O", "2a", 0.1041, 0.4489, 0.4718], ["O", "2a", 0.1914, 0.0885, 0.2829], ["O", "2a", 0.463, 0.264, 0.4818], ["N", "2a", 0.067, 0.5043, 0.0621], ["N", "2a", 0.0968, 0.9212, 0.7597], ["N", "2a", 0.1364, 0.9138, 0.1322], ["N", "2a", 0.4126, 0.7618, 0.7699], ["F", "2a", 0.1277, 0.2796, 0.7166], ["F", "2a", 0.411, 0.1842, 0.9418]], "relaxed_in": "r²SCAN+rVV10", "starting_structure": "a measured one from the Crystallography Open Database"}, "ground_state": {"method": "r²SCAN+rVV10", "program": "dft", "energy_above_hull_meV_per_atom": 290, "band_gap_eV": 3.53, "magnetic_order": "none"}, "notes_on_the_results": {"notes": ["Spin–orbit coupling doesn't change the gap in r²SCAN on this structure, and so is taken not to change HSE06's.", "The remaining notes are on the crystal's structure and ground state.", "Its volume ends 6% smaller than in the measured structure from which it began. The calculation leaves out thermal and zero-point expansion."]}, "run_times": {"this_property": ["HSE06 single point with band energies (64 atoms, 12 k-points, bands at 6 k-points): 62 s on 16 vCPUs (Intel Xeon).", "r²SCAN single point, 2 runs (64 atoms): 12 s (16 k-points) and 34 s (72 k-points) on 16 vCPUs (Intel Xeon).", "r²SCAN single point with band energies, 2 runs (64 atoms, 16 k-points): 24 s (bands at 16 k-points) and 54 s (bands at 55 k-points) on 16 vCPUs (Intel Xeon).", "r²SCAN+SOC single point with band energies (64 atoms, 16 k-points, with a search for the band edges over many further k-points): 7.1 min on 16 vCPUs (Intel Xeon).", "Together these used 2.7 vCPU-hours.", "Of these, the runs added for a study of the band edges with spin–orbit coupling (methods run: r²SCAN, r²SCAN+SOC) used 2.4 vCPU-hours.", "A calculation may also rest on runs that weren't added for it."]}}